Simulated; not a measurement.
{"material": "amorphous Al₆₂Mg₂₃Na₁₅ oxide", "family": "silicate glasses and oxynitrides", "design": {"base": "Al", "second": "Na", "second_percent": 15, "third": "Mg", "third_percent": 23, "fourth": null, "fourth_percent": 0, "nitrogen": 0}, "nominal_atomic_percent": {"Al": 27.74, "Mg": 10.29, "Na": 6.71, "O": 55.26}, "method": "One cell of this glass, which learned potentials quenched from the melt and DFT then relaxed. One cell's values scatter about the glass's. Springs kept the hot anions from pairing. So fast a quench leaves more disorder than a real glass has, and the composition may really crystallise or unmix. VASP then calculated the cells in r²SCAN+rVV10 at one k-point, without spin. A cell counts as relaxed if no force is over 0.15 eV/Å. A learned potential proposes how the ions follow a strain or a field, and directions in which it slides are pinned. That can leave one cell's modulus a fifth too high. The moduli are Voigt's averages, an upper bound. Neighbours are counted within 1.32 times the cation's usual distance to its three nearest anions, and their means are over the cations. The mean bond length averages each kind of bond's median. The formation energy is from the elements' crystals and molecules, whose runs had their own cutoff and k-meshes, with no correction. The electrons' responses are plain r²SCAN's. The spectrum is of independent electrons on a finer mesh, with the empty bands raised by HSE06's shift. Tauc's line is fitted where α is 30,000 to 200,000 per cm, and no gap is given where it ends well below the cells' lowest transitions. The index is at 633 nm, from ε∞ in a finite field, with that spectrum's dispersion.", "check_against_measurements": {"summary": "Against measurements on dense films and bulk glasses of oxides and oxynitrides, this method's mean error, and its root-mean-square error in a change, were: density 1% low and 5% (45 cases); Young's modulus 18% low and 21% (29 cases); index 1% high and 3% (34 cases); dielectric constant κ 3% low and 37% (76 cases); Tauc gap 13% low and 23% (31 cases, and 1 with no value). Over amorphous materials of all sorts, they were 1% high and 2% for 50 bond lengths, and 1% high and 13% for 53 coordination numbers. No formation energy or thermal conductivity was compared.", "properties": {"density": {"bar": "met", "least_change_taken_as_resolved": "12%"}, "Young's modulus": {"bar": "missed, with an error in a change of 21% (23% among films), against a bar of 11% and 64% for predicting no change", "least_change_taken_as_resolved": "26%"}, "refractive index": {"bar": "missed, with an error in a change of 4.1% among films, against a bar of 3.5% and 19% for predicting no change", "least_change_taken_as_resolved": "7%"}, "dielectric constant κ": {"bar": "missed, with an error in a change of 37% (45% among films), against a bar of 15% and 90% for predicting no change", "least_change_taken_as_resolved": "45%"}, "Tauc gap": {"bar": "missed, with an error in a change of 23%, against a bar of 9% and 39% for predicting no change", "least_change_taken_as_resolved": "26%"}, "mean bond length": {"bar": "missed, with an error in a change of 2.7% among films, against a bar of 2% and 22% for predicting no change", "least_change_taken_as_resolved": "4%"}, "mean coordination number": {"bar": "missed, with an error in a change of 13% (15% among films), against a bar of 10% and 69% for predicting no change", "least_change_taken_as_resolved": "17%"}}}, "atoms_in_the_cell": {"Al": 27, "Mg": 10, "Na": 7, "O": 54}, "density_g_per_cm3": 2.781, "youngs_modulus_gpa": 107.163, "mean_coordination": 4.5, "mean_bond_length_angstrom": 1.977, "formation_energy_ev_per_atom": -3.04, "static_dielectric_constant": 7.967, "refractive_index": 1.612, "tauc_gap_ev": 5.061, "bulk_modulus_gpa": 90.787, "shear_modulus_gpa": 41.113, "electronic_dielectric_constant": 2.557, "hse06_gap_between_levels_at_gamma_ev": 4.691, "failures": [], "structure_from_the_learned_potential": {"cubic_cell_side_angstrom": 10.607, "positions_angstrom": {"Al": [[10.19, 2.647, 0.557], [9.657, 9.186, 3.132], [1.467, 0.207, 0.931], [6.682, 10.457, 6.321], [2.276, 7.545, 10.509], [9.844, 10.211, 6.129], [5.148, 3.869, 9.984], [5.488, 6.809, 9.548], [0.914, 5.439, 5.541], [9.402, 10.264, 0.34], [8.563, 4.993, 1.143], [5.949, 2.232, 7.574], [4.318, 9.32, 4.449], [3.335, 0.451, 6.916], [4.757, 3.674, 4.995], [5.711, 4.658, 2.32], [3.497, 10.204, 9.876], [3.419, 6.175, 3.94], [6.646, 9.683, 9.711], [8.699, 2.37, 6.609], [2.652, 1.304, 4.085], [1.032, 2.377, 6.345], [8.487, 4.844, 5.882], [6.743, 10.432, 3.152], [8.666, 7.465, 9.67], [0.316, 7.64, 7.715], [0.578, 6.331, 2.603]], "Mg": [[7.147, 2.328, 3.864], [4.782, 8.724, 7.474], [7.894, 4.309, 9.175], [0.414, 5.553, 10.265], [7.644, 7.906, 6.884], [0.205, 0.994, 3.248], [5.577, 5.635, 6.526], [10.026, 3.769, 3.653], [7.041, 1.935, 0.417], [2.222, 2.692, 9.314]], "Na": [[2.883, 4.518, 1.141], [7.952, 6.918, 3.665], [4.508, 1.225, 1.766], [2.821, 5.603, 7.809], [0.829, 0.078, 8.635], [4.837, 7.971, 1.782], [1.404, 8.567, 4.987]], "O": [[8.62, 3.945, 7.425], [6.55, 9.456, 7.98], [7.179, 5.536, 1.965], [1.175, 4.067, 6.584], [1.229, 6.834, 6.464], [1.68, 5.619, 3.866], [1.51, 6.488, 1.107], [5.065, 6.897, 7.851], [7.345, 6.154, 5.917], [3.398, 7.896, 4.093], [2.173, 1.652, 7.472], [6.221, 5.234, 9.666], [2.658, 1.076, 10.383], [7.949, 9.183, 2.862], [6.788, 0.65, 4.72], [6.922, 7.876, 9.998], [3.268, 9.778, 8.16], [5.12, 10.143, 10.412], [9.883, 5.301, 4.953], [5.573, 3.626, 6.591], [8.531, 3.362, 0.267], [10.002, 5.102, 2.127], [6.075, 3.919, 3.864], [9.026, 5.831, 10.252], [0.77, 3.637, 10.334], [6.935, 1.31, 2.218], [10.14, 1.376, 6.703], [5.322, 3.446, 1.075], [3.071, 10.524, 5.194], [6.219, 2.651, 9.256], [5.481, 9.091, 5.726], [4.045, 5.283, 5.319], [3.872, 2.451, 4.212], [9.167, 7.261, 7.982], [10.372, 7.652, 3.299], [10.43, 10.141, 1.826], [4.985, 0.911, 7.016], [3.543, 4.058, 9.439], [5.076, 9.87, 2.989], [2.107, 0.751, 2.503], [8.265, 9.545, 6.107], [4.005, 7.248, 10.369], [1.142, 2.072, 4.63], [7.83, 0.182, 10.407], [7.431, 1.383, 7.16], [10.589, 0.986, 10.522], [10.095, 2.43, 2.278], [1.242, 7.014, 9.149], [0.333, 9.288, 7.105], [4.313, 5.692, 2.522], [9.657, 8.729, 10.244], [8.56, 3.149, 4.999], [2.208, 9.297, 0.212], [10.309, 10.186, 4.443]]}}, "structure_relaxed_by_dft": {"cubic_cell_side_angstrom": 10.604, "positions_angstrom": {"Al": [[10.192, 2.643, 0.557], [9.65, 9.182, 3.132], [1.462, 0.202, 0.934], [6.673, 10.453, 6.326], [2.275, 7.542, 10.504], [9.835, 10.208, 6.132], [5.146, 3.866, 9.982], [5.495, 6.804, 9.547], [0.911, 5.446, 5.537], [9.405, 10.258, 0.331], [8.569, 4.985, 1.145], [5.943, 2.225, 7.577], [4.301, 9.321, 4.449], [3.326, 0.45, 6.916], [4.755, 3.665, 4.994], [5.709, 4.661, 2.324], [3.493, 10.205, 9.881], [3.415, 6.174, 3.94], [6.642, 9.684, 9.708], [8.688, 2.366, 6.607], [2.646, 1.302, 4.08], [1.025, 2.381, 6.341], [8.488, 4.842, 5.88], [6.735, 10.424, 3.155], [8.67, 7.462, 9.668], [0.319, 7.641, 7.714], [0.586, 6.328, 2.599]], "Mg": [[7.149, 2.325, 3.855], [4.778, 8.716, 7.479], [7.904, 4.311, 9.179], [0.42, 5.548, 10.252], [7.645, 7.899, 6.884], [0.197, 0.991, 3.25], [5.582, 5.629, 6.516], [10.038, 3.767, 3.655], [7.037, 1.924, 0.413], [2.223, 2.696, 9.311]], "Na": [[2.896, 4.519, 1.138], [7.975, 6.903, 3.665], [4.507, 1.239, 1.78], [2.83, 5.61, 7.795], [0.823, 0.091, 8.627], [4.819, 7.985, 1.776], [1.398, 8.578, 4.99]], "O": [[8.613, 3.943, 7.423], [6.54, 9.453, 7.978], [7.185, 5.523, 1.969], [1.167, 4.071, 6.579], [1.23, 6.842, 6.456], [1.68, 5.612, 3.864], [1.516, 6.476, 1.103], [5.083, 6.889, 7.846], [7.347, 6.156, 5.91], [3.384, 7.894, 4.093], [2.167, 1.654, 7.466], [6.225, 5.227, 9.666], [2.649, 1.079, 10.38], [7.94, 9.172, 2.872], [6.798, 0.65, 4.721], [6.927, 7.875, 9.988], [3.266, 9.779, 8.163], [5.121, 10.156, 10.41], [9.878, 5.304, 4.946], [5.573, 3.619, 6.591], [8.532, 3.356, 0.268], [10.006, 5.1, 2.131], [6.075, 3.917, 3.866], [9.03, 5.828, 10.251], [0.772, 3.636, 10.33], [6.927, 1.305, 2.214], [10.135, 1.375, 6.695], [5.306, 3.453, 1.078], [3.056, 10.522, 5.194], [6.209, 2.639, 9.261], [5.459, 9.099, 5.727], [4.042, 5.276, 5.318], [3.882, 2.438, 4.2], [9.169, 7.252, 7.979], [10.385, 7.657, 3.294], [10.416, 10.143, 1.827], [4.976, 0.912, 7.012], [3.542, 4.063, 9.426], [5.065, 9.873, 2.994], [2.102, 0.739, 2.506], [8.258, 9.538, 6.115], [4.006, 7.255, 10.354], [1.141, 2.075, 4.624], [7.834, 0.18, 10.397], [7.426, 1.376, 7.17], [10.585, 0.985, 10.519], [10.094, 2.432, 2.28], [1.246, 7.01, 9.142], [0.334, 9.288, 7.103], [4.318, 5.704, 2.525], [9.669, 8.725, 10.234], [8.561, 3.147, 4.997], [2.206, 9.292, 0.217], [10.299, 10.181, 4.446]]}}, "run_times": ["melt and quench on the learned potential PET-MAD-S 1.6 (with VASP's single points, to correct its pressure), 6 runs (98 to 101 atoms): 5,617 to 5,772 s each on 4 vCPUs (AMD EPYC).", "r²SCAN+rVV10 relaxation in VASP, 6 runs (98 to 101 atoms): 350 to 676 s each on 16 vCPUs (AMD EPYC, Intel Xeon).", "r²SCAN response to a field in VASP, 4 runs (98 to 99 atoms): 545 to 1,144 s each on 16 vCPUs (AMD EPYC, Intel Xeon).", "r²SCAN+rVV10 force constants in VASP, 4 runs (98 to 99 atoms): 942 to 1,065 s each on 16 vCPUs (AMD EPYC).", "r²SCAN+rVV10 elastic constants in VASP, 6 runs (98 to 101 atoms): 1,039 to 1,966 s each on 16 vCPUs (AMD EPYC, Intel Xeon).", "HSE06 levels in VASP, 4 runs (98 to 99 atoms): 106 to 150 s each on 16 vCPUs (AMD EPYC, Intel Xeon).", "r²SCAN optical spectrum in VASP, 4 runs (98 to 99 atoms): 260 to 579 s each on 16 vCPUs (AMD EPYC)."]}